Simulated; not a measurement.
{"formula": "CdBeO2", "space_group": "I-42d", "property": "spin–orbit splittings at the band edges", "method": {"name": "r²SCAN with spin–orbit coupling", "program": "dft", "known_error": "In our tests on 11 semiconductors with no atom heavier than tellurium, r²SCAN's split-off energies were typically 5% under the measured ones (in Carrier and Wei, arXiv:cond-mat/0403409), while its gaps are usually too narrow, and its spin splittings have had only one test against measurement (Sakano et al., arXiv:1205.3005)."}, "notes": ["The bands, and so the gap, were made self-consistent with spin–orbit coupling, with no atom moved.", "Coordinates of k are in the reciprocal axes of the conventional cell.", "The remaining notes are on the crystal's structure and ground state.", "The gap of an oxide of Zn, Cd, In or tetravalent Sn in r²SCAN is often half the real one."], "values": {"r²SCAN_gap_without_the_coupling_eV": 1.93, "r²SCAN_gap_with_the_coupling_eV": 1.93, "valence_top_at": "near k = (0.63, 0, 0)", "conduction_bottom_at": "Γ", "valence_spin_splitting_meV": 1, "conduction_spin_splitting_meV": 0, "conduction_spin_splitting_coefficient_α_eV_Å": "under 0.05"}, "structure": {"cell": {"a": 4.648, "c": 7.667}, "sites": [["Cd", "4a", 0, 0, 0], ["Be", "4b", 0, 0, 0.5], ["O", "8d", 0.3496, 0.25, 0.125]], "relaxed_in": "r²SCAN", "starting_structure": "a calculated one from the Alexandria database"}, "ground_state": {"method": "r²SCAN", "program": "dft", "energy_above_hull_meV_per_atom": 108, "magnetic_order": "none"}, "notes_on_the_results": {"notes": ["Without the coupling, neither edge is a threefold level that lies clear of the other bands, so no split-off energy is given.", "Spins at the valence edge: the band's two branches lie 1.1 meV apart. The edge is a valley away from the k-points at which time reversal makes them meet, so it has no linear coefficient. Of such points the band comes nearest to the edge at the zone-boundary point k = (0.5, 0, 0.5), 77 meV lower, near which its branches part by 2αk, with α of 0.49 eV Å roughly along [3 0 1] and next to nothing across it.", "Spins at the conduction edge: the band's two branches lie within 1 meV of each other. Near Γ they have no splitting that is linear in k, or one with a coefficient under 0.05 eV Å."]}, "run_times": {"this_property": ["r²SCAN+SOC single point with band energies (8 atoms, 5×5×5 k-mesh, with a search for the band edges over many further k-points): 9 s on 16 vCPUs (AMD EPYC)."]}}